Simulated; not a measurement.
{"formula": "Ba2SnTe3", "space_group": "C2/c", "property": "infrared spectrum", "method": {"name": "r²SCAN+rVV10, from the harmonic vibrations at Γ and the Born charges, with the response to a field in r²SCAN", "program": "dft", "known_error": "In our tests of r²SCAN on 200 measured infrared and Raman lines of 41 crystals, half of the frequencies were within 1.6% and nine in ten within 7%, soft ones worst, but no intensity was compared with a measurement."}, "notes": ["By symmetry, the optical modes are 8Ag + 10Bg, seen in Raman spectra alone; and 7Au + 8Bu, seen in infrared spectra alone.", "Only a few kinds of bond are examined in naming a mode's motion, so it may also stretch others.", "The lines are at their harmonic, transverse frequencies. Stability away from Γ wasn't calculated. Intensities are areas, averaged over directions and for a mole of the formula as it's written. A relative one has the largest as 100, and is null where symmetry forbids the line. Brackets give the direction of the field that is absorbed. Only the main shares of the kinetic energy are given.", "The values leave out spin–orbit coupling.", "The remaining notes are on the crystal's structure and ground state.", "The gap in r²SCAN+rVV10 is typically 20 to 30% too narrow, by our tests."], "caution": "Some of these results are doubtful; see the notes after them.", "values": {"infrared_active_lines": 15, "strongest_line_cm-1": 115, "its_intensity_km_per_mol": 236, "total_intensity_km_per_mol": 1192, "highest_polar_longitudinal_frequency_cm-1": 146, "lines": [{"frequency_cm-1": 7, "symmetry": "Bu (⊥ b)", "relative_intensity": 91, "raman_active": false, "kinetic_energy": "Sn 81%", "motion": "stretches Sn–Te"}, {"frequency_cm-1": 9, "symmetry": "Bg", "relative_intensity": null, "raman_active": true, "kinetic_energy": "Sn 66%, Te 26%", "motion": "stretches Sn–Te"}, {"frequency_cm-1": 36, "symmetry": "Ag", "relative_intensity": null, "raman_active": true, "kinetic_energy": "Te 49%, Ba 42%"}, {"frequency_cm-1": 40, "symmetry": "Bg", "relative_intensity": null, "raman_active": true, "kinetic_energy": "Te 40%, Sn 31%, Ba 30%"}, {"frequency_cm-1": 40, "symmetry": "Bu (⊥ b)", "relative_intensity": 8, "raman_active": false, "kinetic_energy": "Ba 50%, Te 47%"}, {"frequency_cm-1": 40, "symmetry": "Ag", "relative_intensity": null, "raman_active": true, "kinetic_energy": "Te 58%, Sn 29%"}, {"frequency_cm-1": 46, "symmetry": "Au (∥ b)", "relative_intensity": 6, "raman_active": false, "kinetic_energy": "Te 54%, Sn 24%, Ba 22%"}, {"frequency_cm-1": 52, "symmetry": "Bg", "relative_intensity": null, "raman_active": true, "kinetic_energy": "Te 52%, Ba 45%"}, {"frequency_cm-1": 62, "symmetry": "Bg", "relative_intensity": null, "raman_active": true, "kinetic_energy": "Te 43%, Ba 38%, Sn 19%"}, {"frequency_cm-1": 64, "symmetry": "Au (∥ b)", "relative_intensity": 0, "raman_active": false, "kinetic_energy": "Ba 58%, Te 41%"}, {"frequency_cm-1": 66, "symmetry": "Ag", "relative_intensity": null, "raman_active": true, "kinetic_energy": "Ba 57%, Te 43%"}, {"frequency_cm-1": 67, "symmetry": "Bg", "relative_intensity": null, "raman_active": true, "kinetic_energy": "Te 47%, Sn 47%", "motion": "stretches Sn–Te"}, {"frequency_cm-1": 72, "symmetry": "Bu (⊥ b)", "relative_intensity": 48, "raman_active": false, "kinetic_energy": "Te 76%, Ba 24%"}, {"frequency_cm-1": 77, "symmetry": "Bg", "relative_intensity": null, "raman_active": true, "kinetic_energy": "Te 85%"}, {"frequency_cm-1": 78, "symmetry": "Au (∥ b)", "relative_intensity": 0, "raman_active": false, "kinetic_energy": "Te 74%, Ba 26%"}, {"frequency_cm-1": 80, "symmetry": "Bu (⊥ b)", "relative_intensity": 98, "raman_active": false, "kinetic_energy": "Te 74%, Ba 15%", "motion": "stretches Sn–Te"}, {"frequency_cm-1": 84, "symmetry": "Ag", "relative_intensity": null, "raman_active": true, "kinetic_energy": "Te 62%, Ba 37%"}, {"frequency_cm-1": 86, "symmetry": "Bu (⊥ b)", "relative_intensity": 12, "raman_active": false, "kinetic_energy": "Sn 74%", "motion": "stretches Sn–Te"}, {"frequency_cm-1": 89, "symmetry": "Bg", "relative_intensity": null, "raman_active": true, "kinetic_energy": "Te 47%, Sn 28%, Ba 25%"}, {"frequency_cm-1": 92, "symmetry": "Ag", "relative_intensity": null, "raman_active": true, "kinetic_energy": "Te 57%, Ba 43%"}, {"frequency_cm-1": 94, "symmetry": "Au (∥ b)", "relative_intensity": 2, "raman_active": false, "kinetic_energy": "Te 60%, Ba 36%"}, {"frequency_cm-1": 100, "symmetry": "Ag", "relative_intensity": null, "raman_active": true, "kinetic_energy": "Ba 48%, Te 37%"}, {"frequency_cm-1": 106, "symmetry": "Au (∥ b)", "relative_intensity": 4, "raman_active": false, "kinetic_energy": "Ba 60%, Te 35%"}, {"frequency_cm-1": 106, "symmetry": "Bu (⊥ b)", "relative_intensity": 55, "raman_active": false, "kinetic_energy": "Te 61%, Ba 39%"}, {"frequency_cm-1": 110, "symmetry": "Au (∥ b)", "relative_intensity": 15, "raman_active": false, "kinetic_energy": "Ba 46%, Te 44%"}, {"frequency_cm-1": 111, "symmetry": "Bg", "relative_intensity": null, "raman_active": true, "kinetic_energy": "Te 57%, Ba 43%"}, {"frequency_cm-1": 112, "symmetry": "Bu (⊥ b)", "relative_intensity": 50, "raman_active": false, "kinetic_energy": "Te 64%, Ba 35%"}, {"frequency_cm-1": 112, "symmetry": "Ag", "relative_intensity": null, "raman_active": true, "kinetic_energy": "Te 54%, Ba 46%"}, {"frequency_cm-1": 113, "symmetry": "Bu (⊥ b)", "relative_intensity": 13, "raman_active": false, "kinetic_energy": "Te 56%, Ba 43%"}, {"frequency_cm-1": 115, "symmetry": "Bg", "relative_intensity": null, "raman_active": true, "kinetic_energy": "Te 54%, Ba 44%"}, {"frequency_cm-1": 115, "symmetry": "Au (∥ b)", "relative_intensity": 100, "raman_active": false, "kinetic_energy": "Sn 42%, Te 42%, Ba 16%", "motion": "stretches Sn–Te"}, {"frequency_cm-1": 117, "symmetry": "Ag", "relative_intensity": null, "raman_active": true, "kinetic_energy": "Sn 45%, Te 40%", "motion": "stretches Sn–Te"}, {"frequency_cm-1": 119, "symmetry": "Bg", "relative_intensity": null, "raman_active": true, "kinetic_energy": "Te 50%, Ba 45%"}]}, "structure": {"cell": {"a": 15.257, "b": 6.917, "c": 9.625, "beta": 108.39}, "sites": [["Ba", "8f", 0.1691, 0.0009, 0.0845], ["Sn", "4e", 0, 0.474, 0.25], ["Te", "4e", 0, 0.0443, 0.25], ["Te", "8f", 0.155, 0.4994, 0.5776]], "relaxed_in": "r²SCAN+rVV10", "starting_structure": "a calculated one from the Alexandria database"}, "ground_state": {"method": "r²SCAN+rVV10", "program": "dft", "energy_above_hull_meV_per_atom": 51, "magnetic_order": "none"}, "notes_on_the_results": {"notes": ["The second strongest line, at 80 cm⁻¹, is 98% as strong as the strongest, so a small error could make them change places.", "The Born charges, as means over directions and each element's atoms, are 2.52 for Ba, 3.53 for Sn and −2.86 for Te. A line's dipole needn't follow from the mean Born charges, since their principal values run from 2.62 to 4.86 for Sn and from −3.60 to −2.18 for Te.", "The polar mode at 7 cm⁻¹ is so soft that a small error in the forces would move it far.", "The lowest vibration at Γ, at 7 cm⁻¹, is too near zero to tell whether the crystal would distort."]}, "run_times": {"this_property": ["r²SCAN+rVV10 finite-difference Γ-point phonons with their ground state (12 atoms, 36 k-points): 8.2 min on 4 vCPUs (Intel Xeon 6975P-C).", "r²SCAN DFPT permittivity and Born charges with their ground state (12 atoms, 36 k-points, further k-points of its own for the field's response): 8 s on one H100 GPU.", "Together these used 33 vCPU-minutes and 8 s of an H100."]}}